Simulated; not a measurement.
{"formula": "In3Te4", "space_group": "R-3m", "property": "vacancy", "of": {"defect": "Te vacancy", "site": ["Te", "6c", 0, 0, 0.1279], "charge": 0}, "method": {"name": "r²SCAN+rVV10 supercell, relaxed in a fixed cell", "program": "dft", "known_error": "In 25 pure metals the vacancy's energy was 0.3 eV from the measured one on average and up to 1.1 eV off; no alloy or metallic compound was checked, and of magnetic compounds only two oxides, whose O vacancies were 0.3 and 0.9 eV too high."}, "notes": ["It is in a supercell of 49 atoms that repeats every 11.3 Å.", "Its cell was run without spin, so no moment was looked for.", "In the compound the chemical potential of Te is at most its element's, and wherever it is lower, the vacancy costs less by as much.", "An element's sites are numbered in the order in which the structure lists them.", "The values leave out spin–orbit coupling."], "values": {"formation_energy_with_its_atom_put_in_its_element_eV": 1.61, "the_same_with_no_atom_moved_eV": 1.91, "element_as": "trigonal Te (space group P3_121)", "change_of_net_moment_muB": null}, "structure": {"cell": {"a": 4.279, "c": 41.023}, "sites": [["In", "3a", 0, 0, 0], ["In", "6c", 0, 0, 0.4257], ["Te", "6c", 0, 0, 0.1279], ["Te", "6c", 0, 0, 0.2907]], "relaxed_in": "r²SCAN+rVV10", "starting_structure": "a calculated one from the Materials Project"}, "ground_state": {"method": "r²SCAN+rVV10", "program": "dft", "energy_above_hull_meV_per_atom": 23, "magnetic_order": "none"}, "notes_on_the_results": {"notes": ["Of the sites that DFT relaxed, the cheapest is Te1.", "Relaxing moves the nearest atoms: 3 In by 0.34 Å outwards on average.", "A learned potential (PET-OMat) gave DFT its first guesses. It also pushed the atoms around this vacancy to look for other minima, and the lowest that it reached in that way led DFT to the same energy as another starting structure. From the undistorted crystal, DFT reached the same energy. Also relaxed: Te2 from a pushed guess, 0.26 eV higher (its largest move is In's 1.21 Å and its shortest new contact is In–In at 3.50 Å); Te2 from its first guess, 0.33 eV higher (its largest move is In's 0.21 Å)."]}, "run_times": {"this_property": ["The learned potential PET-OMat, relaxations of a supercell with a vacancy (48 atoms, 2 defect positions): 49 s on 16 vCPUs (AMD EPYC).", "r²SCAN+rVV10 relaxation in a fixed cell, 6 runs (18 k-points): from 73 s (48 atoms, 4 steps) to 2.3 min (48 atoms, 7 steps) on 16 vCPUs (AMD EPYC), summing to 9.8 min.", "r²SCAN+rVV10 single point, 4 runs: from 28 s (7 atoms, 700 k-points) to 4.3 min (48 atoms, 100 k-points) on 16 vCPUs (AMD EPYC), summing to 6.2 min.", "r²SCAN+rVV10 single point (7 atoms, 126 k-points): 16 s on 4 vCPUs (Intel Xeon 6975P-C).", "Together these used 4.5 vCPU-hours.", "Its runs, timed or not, include those on the perfect crystal, but not any shared ones behind its element's energy."]}}